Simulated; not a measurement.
{"formula": "CaAgAuGa2", "space_group": "Imm2", "property": "optical response and colour of a metal", "method": {"name": "r²SCAN", "program": "dft", "known_error": "In our tests on 21 metals, its reflectance near 633 nm missed the measured one by 4 percentage points in the median, but by 19 to 28 in copper, TiN and AuAl₂, and in an earlier test by 38 in VN."}, "notes": ["The spectrum is that of independent particles, without local fields or spin–orbit coupling. The free electrons' damping isn't calculated, but taken as 0.1 eV. The transitions between bands are smeared by 0.1 eV, and their lifetimes, which would smooth peaks and dips, are left out.", "A reflectance is a flat surface's at normal incidence, and the colour is that of its mirror reflection in daylight. They and ε are means over polarisations. The film is free-standing and has that mean ε, and the sunlight is AM1.5G. The sphere is far smaller than the wavelength, and a value for a range is a mean over photon energy. The dip is the lowest clear local minimum from 390 to 750 nm, and its place is only rough.", "r²SCAN puts the filled d bands of Ag and Au too high, so any transitions from them begin too low, in a true metal by some tenths of an eV.", "The lowest plasmon is taken as the first energy at which ε₁ rises through zero with an ε₂ under 2, or under 5 if that zero is sharp. The strongest peak of energy loss can lie far higher. Over 8 eV ε₁ often grazes zero, so the plasmon can be many eV wide, and another zero could have counted. Its energy hasn't been tested against measurement."], "values": {"unscreened_plasma_energy_of_free_electrons_eV": 5.94, "least_unscreened_plasma_energy_over_polarisations_eV": 5.55, "polarisation_of_plasmon_and_onset": "none, as they are those of the mean ε", "lowest_plasmon_eV": 11.5, "interband_onset_eV": null, "reflectance_percent": {"450 nm": 60, "550 nm": 67, "633 nm": 63, "650 nm": 62}, "permittivity_at_633_nm": {"ε1": -8.5, "ε2": 21}, "dip_in_reflectance": {"wavelength_nm": 720, "reflectance_percent": 59}, "interband_ε2": {"0.5 eV": 35, "0.75 eV": 39, "1 eV": 24, "1.25 eV": 16, "1.5 eV": 18, "2 eV": 20, "3 eV": 8.0, "5 eV": 5.8}, "plasmonic_quality_−ε1/ε2_at_633_nm": 0.4, "colour_CIELAB": {"L*": 85, "a*": -4, "b*": 4, "C*": 6}, "sunlight_absorbed_by_an_opaque_piece_percent": 33, "daylight_through_a_10_nm_film_percent": 24, "width_of_hyperbolic_range_eV": 0.0, "absorption_of_a_small_sphere_in_water_um2_per_um3": {"400 to 700 nm": 20, "700 to 1350 nm": 5.9}, "mean_interband_ε2_from_800_to_2500_nm": 26}, "structure": {"cell": {"a": 4.209, "b": 4.337, "c": 11.246}, "sites": [["Ca", "2a", 0, 0, 0], ["Ag", "2b", 0, 0.5, 0.2624], ["Au", "2a", 0, 0, 0.6018], ["Ga", "2a", 0, 0, 0.3806], ["Ga", "2b", 0, 0.5, 0.7423]], "relaxed_in": "r²SCAN", "starting_structure": "a calculated one from the Alexandria database"}, "ground_state": {"method": "r²SCAN", "program": "dft", "energy_above_hull_meV_per_atom": 63, "magnetic_order": "none"}, "notes_on_the_results": {"notes": ["The free electrons' plasma energy is 5.94 eV (5.5 along a, 6.1 along b and 6.1 along c). With the transitions between bands, the lowest plasmon lies at 11.50 eV, where the mean ε₁ rises through zero and ε₂, with the free electrons' part, is 1.0.", "Up to 8 eV, the mean ε₂ of the transitions between bands has a local peak of 22 at 1.8 eV. It is already over 1 at 0.3 eV, the lowest energy that is looked at, so no onset is given. A clear window, in which it stays under 1 just above the plasmon, is looked for only where the plasmon lies under 5 eV.", "At 633 nm, by axis, ε is −2.9 + 19i along a, −8.7 + 23i along b and −14 + 22i along c. Depending on the polarisation, it reflects 56% along a, 64% along b and 69% along c, a contrast of 13 points.", "The absorption of a small sphere of it in water has no strong, clear peak between 0.5 and 5 eV, but rises to 88 μm² per μm³ by 5 eV. The sphere's plasmon needs ε₁ near −3.5 and a small ε₂.", "From 1.46 eV to 1.83 eV, ε₁ is negative for one polarisation and positive for another. But to count as hyperbolic it has to be larger in size than ε₂ in both, and no such range is 0.05 eV wide. Within that stretch it comes nearest at 1.72 eV, where ε is 1.4 + 19i along a, −5.9 + 21i along b and −10 + 22i along c."]}, "run_times": {"this_property": ["r²SCAN single point with independent-particle optics (5 atoms, 576 k-points, 74 bands, k·p interpolation between the k-points): 62 s on 4 vCPUs (AMD EPYC)."]}}